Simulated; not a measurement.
{"formula": "ScB2", "space_group": "P6/mmm", "property": "core-level binding energy in X-ray photoemission", "of": {"line": "B 1s"}, "method": {"name": "HSE06 without the valence electrons' spin–orbit coupling, with a core electron lifted to the Fermi level on one atom in a supercell of 81 atoms, and the valence electrons relaxed (ΔSCF)", "program": "dft", "known_error": "In our tests without moments, this calculation in HSE06 missed 25 measured lines of B to Ti by 0.45 eV on average, mostly on the low side."}, "notes": ["The energies are the calculation's own, with no measured line to set their scale. In the supercell, the DFT code's search for a lower state of the electrons was off. Satellites, vibrations and surfaces are left out."], "values": {"binding_energy_from_the_fermi_level_eV": 186.68, "counted_from": "the Fermi level"}, "structure": {"cell": {"a": 3.142, "c": 3.526}, "sites": [["Sc", "1a", 0, 0, 0], ["B", "2d", "1/3", "2/3", 0.5]], "relaxed_in": "r²SCAN", "starting_structure": "a measured one from the Crystallography Open Database"}, "ground_state": {"method": "r²SCAN", "program": "dft", "energy_above_hull_meV_per_atom": 0, "magnetic_order": "none"}, "notes_on_the_results": {"notes": ["The same calculation in plain r²SCAN gives 186.94 eV. Part of that difference is the core's own, and alike in all of the element's crystals."]}, "run_times": {"this_property": ["HSE06 single point (3 atoms, 1,296 k-points): 23 s on 16 vCPUs (AMD EPYC).", "HSE06 ΔSCF core-level binding energy from a ground state and a spin-polarised core-hole run (81 atoms, 48 k-points): 21 min on 32 vCPUs (AMD EPYC).", "r²SCAN single point (3 atoms, 1,296 k-points): 4 s on 4 vCPUs (AMD EPYC).", "r²SCAN ΔSCF core-level binding energy from a ground state and a spin-polarised core-hole run (81 atoms, 48 k-points): 82 s on 16 vCPUs (AMD EPYC).", "Together these used 12 vCPU-hours."]}}